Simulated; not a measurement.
{"formula": "Rb3CePu2O9", "space_group": "Cm", "property": "electric field gradients and quadrupole couplings", "method": {"name": "r²SCAN+U (U = 1 eV on Ce and 1 eV on Pu)", "program": "dft", "known_error": "In our tests on 74 crystals, none a known magnet or with a U, 83 quadrupole couplings lay typically 10% from the measured ones, but small ones can be far off, and in four salts with nearly degenerate d orbitals Fe's Mössbauer splittings were mostly 1.6 to 3 times too large."}, "notes": ["The gradients are for atoms at rest. Vzz is the tensor's principal value of largest size. A coupling is the size of eQVzz/h, for the isotope's tabulated quadrupole moment Q (Stone, IAEA, INDC(NDS)-0833, 2021). A site's number counts its element's sites in the structure's order.", "Spin–orbit coupling is left out, which can move the gradients at and beside Ce and Pu. In our tests it moved some heavy elements' by next to nothing, and Bi's in Bi₂Se₃ by over half.", "The gradients are those of the magnetic state, whose order, uneven filling of the orbitals or slight distortion can give a site a gradient or an asymmetry that the structure's symmetry forbids. Where it makes a site's atoms differ, the largest is given. An NQR line leaves out the hyperfine field of that order, which would split it.", "The remaining notes are on the crystal's structure and ground state.", "In our tests on UO₂, CeO₂ and CeF₃, the gap in r²SCAN+U was about 1 to 3 eV too narrow (against the measured gaps in Chen and Kaltsoyannis, J. Phys. Chem. C 126, 11426, 2022; Lukens et al., Chemical Science, 2023; and Itoh et al., Journal of Luminescence, 2009).", "With spin–orbit coupling a gap in r²SCAN+U is usually too narrow, so it needn't be nearer the real one than the gap without.", "r²SCAN+U can choose the wrong magnetic order, or give one to a crystal that really has none.", "With a U, an order of the f orbitals can distort a crystal far more than it really does."], "caution": "Some of these results are doubtful; see the notes after them.", "structure": {"cell": {"a": 10.717, "b": 6.166, "c": 7.55, "beta": 90.03}, "sites": [["Rb", "2a", 0, 0, 0], ["Rb", "2a", 0.3311, 0, 0.6648], ["Rb", "2a", 0.6643, 0, 0.3358], ["Ce", "2a", 0.0057, 0, 0.5028], ["Pu", "2a", 0.3303, 0, 0.1657], ["Pu", "2a", 0.6637, 0, 0.8342], ["O", "2a", 0.1602, 0, 0.326], ["O", "2a", 0.5194, 0, 0.9891], ["O", "2a", 0.8084, 0, 0.6817], ["O", "4b", 0.0755, 0.2456, 0.6712], ["O", "4b", 0.2589, 0.2283, 0.0083], ["O", "4b", 0.4053, 0.2267, 0.3199]], "relaxed_in": "r²SCAN+U (U = 1 eV on Ce and 1 eV on Pu)", "starting_structure": "a calculated one from the Alexandria database"}, "values": {"sites": {"Rb1": {"Vzz_1e21_V_per_m2": -0.69, "asymmetry": 0.16, "Vzz_axis": "at 48° to its shortest bond (to O)", "isotope": "87Rb", "quadrupole_coupling_size_MHz": 2.23, "highest_NQR_line_MHz": 1.12}, "Rb2": {"Vzz_1e21_V_per_m2": -1.14, "asymmetry": 0.72, "Vzz_axis": "at 46° to its shortest bond (to O)", "isotope": "87Rb", "quadrupole_coupling_size_MHz": 3.68, "highest_NQR_line_MHz": 1.99}, "Rb3": {"Vzz_1e21_V_per_m2": -1.01, "asymmetry": 0.43, "Vzz_axis": "along b (towards a neighbouring O)", "isotope": "87Rb", "quadrupole_coupling_size_MHz": 3.26, "highest_NQR_line_MHz": 1.68}, "Ce": {"Vzz_1e21_V_per_m2": null}, "Pu1": {"Vzz_1e21_V_per_m2": null}, "Pu2": {"Vzz_1e21_V_per_m2": null}, "O1": {"Vzz_1e21_V_per_m2": -1.6, "asymmetry": 0.95, "isotope": "17O", "quadrupole_coupling_size_MHz": 0.992, "highest_NQR_line_MHz": 0.265}, "O2": {"Vzz_1e21_V_per_m2": 5.29, "asymmetry": 0.06, "isotope": "17O", "quadrupole_coupling_size_MHz": 3.28, "highest_NQR_line_MHz": 0.982}, "O3": {"Vzz_1e21_V_per_m2": 4.67, "asymmetry": 0.08, "isotope": "17O", "quadrupole_coupling_size_MHz": 2.89, "highest_NQR_line_MHz": 0.865}, "O4": {"Vzz_1e21_V_per_m2": 1.37, "asymmetry": 0.62, "isotope": "17O", "quadrupole_coupling_size_MHz": 0.846, "highest_NQR_line_MHz": 0.238}, "O5": {"Vzz_1e21_V_per_m2": 5.4, "asymmetry": 0.53, "isotope": "17O", "quadrupole_coupling_size_MHz": 3.34, "highest_NQR_line_MHz": 0.955}, "O6": {"Vzz_1e21_V_per_m2": 5.15, "asymmetry": 0.77, "isotope": "17O", "quadrupole_coupling_size_MHz": 3.19, "highest_NQR_line_MHz": 0.876}}}, "ground_state": {"method": "r²SCAN+U", "program": "dft", "energy_above_hull_meV_per_atom": 58, "magnetic_order": "antiferromagnetic"}, "notes_on_the_results": {"notes": ["In 10²¹ V/m², Vzz comes out as +6.14 (asymmetry 0.19) at Ce, −14.5 (asymmetry 0.08) at Pu1 and +33.4 (asymmetry 0.58) at Pu2. That isn't given as a value, since the f shell may be partly filled, and this calculation can't be relied on for which of its orbitals are filled.", "Where the asymmetry is near 1, Vzz's sign and axis say little.", "The remaining notes are on the crystal's structure and ground state.", "The crystal's relaxation began in space group P-3m1 with 15 atoms in the primitive cell, and didn't keep that symmetry.", "The ground state's moments on plutonium are the spins alone, without the orbital moments that spin–orbit coupling brings. The real moments on plutonium, and their order, may be quite different, or they may vanish.", "The electrons with a U may settle in several states, and this is the lowest that a search found in this cell."]}, "run_times": {"this_property": ["r²SCAN+U single point with electric field gradients (30 atoms, 90 k-points, spin-polarised): 3.4 min on 16 vCPUs (AMD EPYC)."]}}